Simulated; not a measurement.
{"formula": "SrHfN2", "space_group": "R-3m", "property": "surface energy and band edges", "of": {"face": "(1 0 -1 4)", "termination": "N, with SrHf at 0.17 Å beneath it as cut"}, "method": {"name": "r²SCAN on a slab, with HSE06 for the band edges that are marked so", "program": "dft", "known_error": "In our tests on ten faces, ionisation energies were on average 0.4 eV off in HSE06 and 0.8 in r²SCAN, and up to 1.1 and 1.7 too low (MgO), and seven faces' affinities 0.3 and 0.4 eV off on average, and up to 0.9 and 1.2; the surface energy is untested."}, "notes": ["The cut breaks 8.5 Hf–N (2.26 Å) and 8.5 Sr–N (2.63 Å) bonds per nm², for the two new faces together.", "The slab is bare and stoichiometric. A learned potential (PET-OMat) chose its cut and starting positions, from which r²SCAN relaxed it, with its middle held. A reconstruction may have been missed.", "The values leave out spin–orbit coupling.", "The remaining notes are on the crystal's structure and ground state.", "A real form can lie above another if it is made at high pressure or temperature. DFT can also misrank two forms, as r²SCAN puts rutile above anatase, and hcp Co above bcc."], "caution": "The crystal's structure or ground state is in some doubt; see the notes after the results.", "structure": {"cell": {"a": 3.341, "c": 17.712}, "sites": [["Sr", "3a", 0, 0, 0], ["Hf", "3b", 0, 0, 0.5], ["N", "6c", 0, 0, 0.2328]], "relaxed_in": "r²SCAN", "starting_structure": "a calculated one from the Materials Project", "slab": {"atoms": 36, "thickness_A": 21.8, "surface_cell": {"a": 3.34, "b": 7.05, "gamma": 90.0}}}, "values": {"surface_energy_J_per_m2": 0.82, "ionisation_energy_eV": 2.92, "electron_affinity_eV": 2.29, "ionisation_energy_hse06_eV": 3.26, "electron_affinity_hse06_eV": 2.07, "gap_at_face_eV": 0.63, "tensile_surface_stress_averaged_over_directions_N_per_m": 2.3, "outer_atoms_move_out_from_slab_middle_A": {"N": -0.15}}, "ground_state": {"method": "r²SCAN", "program": "dft", "energy_above_hull_meV_per_atom": 17, "magnetic_order": "none"}, "notes_on_the_results": {"notes": ["The remaining notes are on the crystal's structure and ground state.", "The crystal lies 17 meV per atom above another structure of this formula, one from the Materials Project in space group P4/nmm.", "At its size, the gap in r²SCAN is typically 20 to 40% too narrow, by our tests, and can be under half the real one."]}, "run_times": {"this_property": ["The learned potential PET-OMat, first guess at the structure, which DFT may not use (4 atoms): 7 s on 4 vCPUs (AMD EPYC).", "The learned potential PET-OMat, screening and relaxations of candidate slabs, 3 runs (at most 128 atoms): from 43 s (1 face) to 2.7 min (13 faces) on 16 vCPUs, summing to 4.3 min.", "r²SCAN relaxation in a fixed cell, 6 runs (cell with vacuum): from 17 s (24 atoms, 28 k-points, 5 steps) to 58 s (60 atoms, 12 k-points, 6 steps) on 16 vCPUs (AMD EPYC), summing to 4.1 min.", "r²SCAN single point, 8 runs (cell with vacuum): from 16 s (24 atoms, 36 k-points) to 61 s (60 atoms, 20 k-points) on 16 vCPUs (AMD EPYC), summing to 4.2 min.", "r²SCAN single point, 4 runs: from 10 s (4 atoms, 504 k-points) to 18 s (24 atoms, 15 k-points, cell with vacuum) on 4 vCPUs (AMD EPYC), summing to 59 s.", "r²SCAN single point with band energies, 3 runs (cell with vacuum): from 44 s (36 atoms, 36 k-points, bands at 28 k-points) to 1.8 min (60 atoms, 20 k-points, bands at 20 k-points) on 16 vCPUs (AMD EPYC), summing to 3.9 min.", "r²SCAN single point with band energies, 2 runs (4 atoms, bands at 1 k-point): 5 s (256 k-points) and 6 s (432 k-points) on 4 vCPUs (AMD EPYC).", "HSE06 single point (4 atoms, 256 k-points): 6 s on 16 vCPUs (AMD EPYC).", "HSE06 single point, 3 runs (cell with vacuum): from 4.5 min (24 atoms, 15 k-points) to 30 min (40 atoms, 9 k-points) on 16 vCPUs (AMD EPYC), summing to 55 min.", "Together these used 19 vCPU-hours.", "These runs were for 3 cuts of its faces together."]}}